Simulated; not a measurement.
{"property": "how strain changes a point defect's energies", "host": "C54 TiSi2", "formula": "TiSi2", "defect": "Ag on a site of Ti", "symbol": "Ag_Ti", "method": "Plane-wave PAW DFT, in a supercell of 96 sites with 4×4×4 k-points, Methfessel–Paxton smearing of 0.2 eV and the defect's own symmetry, at 0 K and without vibrations, dispersion or spin–orbit coupling. It started on that site and was rattled and relaxed, and no other site was searched. PBEsol relaxed the atoms to 0.005 eV/Å without strain, and to 0.01 at each strain of the series. r²SCAN and RPBE each moved the atoms again, without strain. Each method has its own lattice and elastic constants, and its cutoff's middle is 390 eV in PBEsol, 450 eV in r²SCAN and 390 eV in RPBE. Each relaxed cell was searched for lower electronic states of that symmetry. A strained one starts from the unstrained structure and magnetic order, so another form may come lower under strain. Dipoles come from the stress less the perfect supercell's, averaged over the defect's own symmetry.", "known_error": "On about 4×4×4 k-points the main method (PBEsol, or RPBE in Fe, Co and Ni) missed 63 measured volumes of solutes and vacancies in elemental metals by just over 25% of their mean size on average, with every clear sign right, which narrowly fails a mark that was set beforehand. It was worst in iron and for both vacancies that were checked, whose contractions came out about twice the measured ones. No compound was checked. The series' departures from straight lines depend on the k-mesh, and are unsure.", "definitions": "Strain and stress are positive in tension. The conventional cell's a lies along x and its b in the plane of x and y, and tensors are listed as xx, yy, zz, yz, xz and xy. The elastic dipole is minus the formation energy's slope in the strain, with the atoms' chemical potentials fixed. The relaxation volume is that energy's slope in the pressure, where 1 Å³ is 6.24 meV/GPa. It's the crystal's change of volume at a fixed number of sites. An atom's listed neighbours are only its nearest, and may leave out bonds that are over about a tenth longer. Under biaxial strain the crystal is a film on the named plane with a free face, and under uniaxial stress a bar along the named direction with free sides, both by linear elasticity.", "notes": ["In this host the slopes under biaxial strain or uniaxial stress may depend on the k-mesh. In three of eight repeats on a finer k-mesh in non-cubic metals, a single defect's slope under biaxial strain or uniaxial stress moved by 12 to 17%, while its volume held."], "host_crystal": {"space_group": "Fddd", "a_b_c_Å": {"PBEsol": [4.761, 8.179, 8.499], "r²SCAN": [4.779, 8.228, 8.52], "RPBE": [4.836, 8.321, 8.611]}, "volume_per_atom_Å3": {"PBEsol": 13.79, "r²SCAN": 13.96, "RPBE": 14.44}, "bulk_modulus_GPa": {"PBEsol": 151, "r²SCAN": 147, "RPBE": 133}, "elastic_constants_in_PBEsol_GPa": {"C11": 336, "C12": 31, "C13": 87, "C22": 338, "C23": 27, "C33": 428, "C44": 76, "C55": 111, "C66": 124}}, "structure_in_PBEsol": {"point_group_within_0.04_Å": "222", "in_words": "One Ag has 4 Si at 2.62 Å and 6 Si at 2.86 to 2.91 Å, and lies on a site of Ti, which in the perfect crystal has 10 neighbours at a mean 2.66 Å.", "nearest_atoms_Å": ["Ag 0.00 0.00 0.00", "Si -1.22 0.79 -2.18", "Si 1.22 0.79 2.18", "Si -1.22 -0.79 2.18", "Si 1.22 -0.79 -2.18", "Si -2.48 -1.42 -0.03", "Si -2.48 1.42 0.03", "Si 2.48 -1.42 0.03", "Si 2.48 1.42 -0.03", "Si 0.00 -2.91 0.00", "Si 0.00 2.91 0.00"]}, "Bader_charges_and_volumes_in_PBEsol": "Ag -0.40 e and 17.1 Å³; the perfect host's Si -0.54 e and 15.6 Å³; the perfect host's Ti +1.08 e and 10.2 Å³", "elastic_dipole_eV": {"PBEsol": [0.7, 4.5, 5.4, 0.0, 0.0, 0.0], "r²SCAN": [0.9, 6.2, 5.5, 0.0, 0.0, 0.0], "RPBE": [1.4, 5.8, 5.6, 0.0, 0.0, 0.0]}, "relaxation_volume_Å3": {"PBEsol": 3.6, "r²SCAN": 4.6, "RPBE": 5.1}, "slopes_of_the_formation_energy": {"meV_per_%_of_biaxial_strain": {"(0 0 1)": {"PBEsol": -38, "r²SCAN": -57, "RPBE": -57}}, "meV_per_%_of_strain_under_uniaxial_stress": {"[1 0 0]": {"PBEsol": 7, "r²SCAN": 5, "RPBE": 1}}}, "agreement_of_the_methods": "Each of the defect's volumes and slopes has 3 methods. Of the 2 that aren't close to zero, they agree on every sign, and their range is a median 31% of the largest size.", "series_in_PBEsol": {"hydrostatic_pressure": {"volume_change_%": [-1.5, 0.0, 1.5], "pressure_GPa": [2.35, 0.0, -2.19], "defect": {"change_in_formation_energy_meV": [51, 0, -53], "mean_distance_from_Ag_to_its_10_nearest_Si_Å": [2.757, 2.773, 2.79]}}, "biaxial_strain_on_(0 0 1)": {"strain_%": [-2.0, -1.0, 0.0, 1.0, 2.0], "stress_GPa": [-7.89, -3.73, 0.0, 3.33, 6.28], "volume_change_per_unit_strain": 1.73, "defect": {"change_in_formation_energy_meV": [23, 25, 0, -51, -123], "mean_distance_from_Ag_to_its_10_nearest_Si_Å": [2.727, 2.749, 2.773, 2.798, 2.823]}}, "uniaxial_stress_along_[1 0 0]": {"strain_%": [-1.0, 0.0, 1.0], "stress_GPa": [-3.27, 0.0, 3.06], "volume_change_per_unit_strain": 0.73, "defect": {"change_in_formation_energy_meV": [-12, 0, 2], "mean_distance_from_Ag_to_its_10_nearest_Si_Å": [2.762, 2.773, 2.784]}}}, "run_times": ["PBEsol relaxation, in the DFT code (96 atoms): 33 s on 32 vCPUs (Intel Xeon).", "PBEsol relaxation and search for lower states of the perfect supercell, in the DFT code (96 atoms): 91 s on 32 vCPUs (AMD EPYC).", "PBEsol relaxation and search for lower states, in the DFT code (96 atoms): 194 s on 32 vCPUs (Intel Xeon).", "PBEsol relaxations and searches for lower states under strain of the perfect supercell, in the DFT code, 3 runs (96 atoms): 197 to 378 s each on 32 vCPUs (AMD EPYC).", "PBEsol relaxations and searches for lower states under strain, in the DFT code, 3 runs (96 atoms): 260 to 810 s each on 32 vCPUs (AMD EPYC, Intel Xeon).", "r²SCAN relaxation and search for lower states of the perfect supercell, in the DFT code (96 atoms): 160 s on 32 vCPUs (AMD EPYC).", "r²SCAN relaxation and search for lower states, in the DFT code (96 atoms): 225 s on 32 vCPUs (AMD EPYC).", "RPBE relaxation and search for lower states of the perfect supercell, in the DFT code (96 atoms): 89 s on 32 vCPUs (AMD EPYC).", "RPBE relaxation and search for lower states, in the DFT code (96 atoms): 182 s on 32 vCPUs (Intel Xeon)."]}